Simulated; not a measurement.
{"formula": "Mg2Au3Zn4", "space_group": "C2/m", "property": "Mössbauer parameters", "of": {"nucleus": "197Au"}, "method": {"name": "r²SCAN", "program": "dft", "known_error": "Those of linear gold(I) were 11 to 38% too small, and those of square-planar gold(III) up to 1.9 mm/s off, most of all where the measured one is near zero."}, "notes": ["Spin–orbit coupling is left out, which can move the gradients at and beside Au. In our tests it moved some heavy elements' by next to nothing, and Bi's in Bi₂Se₃ by over half.", "Where the asymmetry is near 1, the signs and Vzz's axis say little.", "The line was fitted to shifts from −1.47 to +2.45 mm/s, so one outside that range may be further off."], "caution": "Some of these results are doubtful; see the notes after them.", "values": {"sites": {"Au1": {"isomer_shift_mm_per_s": null, "quadrupole_splitting_mm_per_s": -0.55, "Vzz_1e21_V_per_m2": -4.68, "asymmetry": 0.82, "Vzz_axis": "at 29° to its shortest bond (to Zn)"}, "Au2": {"isomer_shift_mm_per_s": null, "quadrupole_splitting_mm_per_s": -0.78, "Vzz_1e21_V_per_m2": -7.23, "asymmetry": 0.32, "Vzz_axis": "at 46° to its shortest bond (to Zn)"}}}, "structure": {"cell": {"a": 8.837, "b": 3.996, "c": 8.454, "beta": 106.57}, "sites": [["Mg", "4i", 0.34, 0, 0.773], ["Au", "2a", 0, 0, 0], ["Au", "4i", 0.3274, 0, 0.4218], ["Zn", "4i", 0.0002, 0, 0.6579], ["Zn", "4i", 0.3293, 0, 0.1044]], "relaxed_in": "r²SCAN", "starting_structure": "a calculated one from the Alexandria database"}, "ground_state": {"method": "r²SCAN", "program": "dft", "energy_above_hull_meV_per_atom": 62, "magnetic_order": "none"}, "notes_on_the_results": {"notes": ["The parameters are for atoms at rest. Velocities are for the γ ray of 77.3 keV. The splitting has the sign of eQVzz, for the ground level's tabulated quadrupole moment Q of +547 mb (Stone, IAEA, INDC(NDS)-0833, 2021). A site's number counts its element's sites in the structure's order.", "At Au1 the isomer shift comes out as +3.23 mm/s.", "At Au1, a coarser mesh of k-points changes the quadrupole splitting by 0.03 mm/s.", "At Au2 the isomer shift comes out as +2.65 mm/s.", "At Au2, a coarser mesh of k-points changes the quadrupole splitting by 0.04 mm/s.", "By Löwdin's projections in the DFT code, Au1's d orbitals hold 9.77 electrons, and dxy + dx²−y² − (dxz + dyz)/2 − dz² is +0.02, with z along the axis of Vzz; Au2's d orbitals hold 9.77 electrons, and dxy + dx²−y² − (dxz + dyz)/2 − dz² is +0.01, with z along the axis of Vzz. These counts move charge from anions to cations, so they compare only between sites with like neighbours, and to about 0.03 electron. A positive imbalance makes Vzz more positive, but uneven p orbitals, which aren't counted, often outweigh it.", "The isomer shift is against a source in Pt, from the density at the nucleus by a straight line that is fitted to the measured shifts of 12 sites. It misses those by nearly a fifth of their range, so the shift isn't given as a value."]}, "run_times": {"this_property": ["r²SCAN single point with electric field gradients (9 atoms, 2,880 k-points): 29 s on 16 vCPUs (Intel Xeon).", "r²SCAN single point with electric field gradients on a coarser k-mesh as a check (9 atoms, 1,296 k-points): 59 s on 4 vCPUs (Intel Xeon).", "r²SCAN single point (9 atoms, 640 k-points): 19 s on 16 vCPUs (AMD EPYC).", "Together these used 17 vCPU-minutes."]}}